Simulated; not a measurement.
{"fragment": "Si2H6", "formula": "Si2H6", "covered_by": "PF3*, 3 in the cell, or 2.9 a nm²", "face": "δ-Ni₂Si(100)", "about": "Part of a network of reactions for the thermal atomic layer deposition of Ni2Si on itself. The slab was cut from the crystal at rev-vdW-DF2's lattice (a = 5.016, b = 3.715, c = 7.040 Å), and is 6.9 Å thick, with its lowest 44% of atoms held and Ni outermost. In rev-vdW-DF2 it had the lowest surface energy, by only 1 to 3%, of 57 endings of 9 low-index faces that aren't polar, each in its smallest cell, at chemical potentials midway between those of the film's equilibria with its two neighbouring solids. In rev-vdW-DF2's tests of this slab with Cl, CO and an adatom, a finer k-mesh than the energies' moved an energy of adsorption by up to 0.007 eV (0.5%), a wider cell (where the site was the same) by 0.009 eV (0.7%), and more held layers by 0.07 eV (5.0%), where the percentages are of those energies' mean size. The film is taken to be this form of the crystal, though it may grow in another, or be amorphous.", "method": "Plane-wave PAW DFT in our DFT code. rev-vdW-DF2 made the structures and vibrations, from starts that learned potentials proposed, and r²SCAN+rVV10, optB88-vdW and RPBE are single points on those structures. optB88-vdW is close kin to rev-vdW-DF2, so their agreement shows little. RPBE has no dispersion, so it binds large fragments too weakly, to the slab and to each other. A star marks what is adsorbed. Energies are electronic, with no zero-point energy unless they say so. PET-MAD ran with D3 dispersion. The slab is Ni48Si24, with its lowest 32 atoms held, in a cell of 1.05 nm² by 22.5 Å, with a dipole correction. Its k-mesh is 2×2 shifted for structures and 3×3 for energies, which are extrapolated from a Gaussian smearing of 0.2 eV. Each energy had a search for lower electronic states. rev-vdW-DF2's also tested for a magnet, and the other methods have spin only where it found one. In a bond or a structure the slab's atoms are marked (s) and the layer's (l), and z is from the slab's highest atom under the layer alone. Atoms count as bonded within 1.22 times the sum of their covalent radii plus 0.1 Å, and hollows of different stacking aren't told apart. Wavenumbers are with the slab held still, so by the reduced mass the stretch of a bond to one of its atoms is too low, by up to about half where that atom is much the lighter. The layer is held still too, so the stretch of a heavy atom's bond to one of its light atoms can be several times too low. The layer's copies are spectators, and whatever the equation names is added to them. Every structure has that same count, which stay whole on the slab but are arranged anew, and its energy is taken against the layer alone, as its own search arranged it, which needn't be the lowest way. What is added can squeeze the spectators into the rest of a small cell, which can cost more than on a wide face at this coverage. Only a metal atom that is added, bare or in a complex, may bond to spectators, and not if one of its ligands is their like. Any other bond to one counts as another species, and so as another step. Whether such a layer would form, or last at a process's temperature, isn't tested here.", "the_layer_alone_in_rev-vdW-DF2": {"copies_by_their_bonds": {"P to 1 Ni": 3}}, "known_errors": ["Against 9 binding energies of H, O and small molecules on Ru, Rh and Ir, derived from measurements, the mean absolute error was 0.33 eV (29% of the mean size) in rev-vdW-DF2, 0.49 (43%) in r²SCAN+rVV10, 0.33 (29%) in optB88-vdW and 0.29 (25%) in RPBE. In rev-vdW-DF2, all of them were too strong. RPBE's error is mostly that of NH₃ and two alkanes, which it binds too weakly or not at all. In rev-vdW-DF2, 7 differences between them of over 0.2 eV (0.61 on average) were 25% off, and 100% had the right sign. So rev-vdW-DF2 missed our pass mark (0.2 eV and 25%, with differences under 50% off and 85% right in sign). Trends between faces are barely tested. No measured case had a halogen, a precursor or a large ligand, or was on Mo or a compound.", "That check is of clean faces. Among spectators only two values were checked, water's binding among O on Ru and CO's barrier to burning among O on Rh (with 0.44 of a layer, against the measured 0.5), and the mean absolute error was 0.18 eV (20% of the mean size) in rev-vdW-DF2, 0.33 (37%) in r²SCAN+rVV10, 0.18 (21%) in optB88-vdW and 0.27 (30%) in RPBE. These are too few for a pass.", "A lower arrangement may exist. A fragment that is no step's reactant has seldom had such a start.", "Of 161 random states and tops on covered faces, a search twice as long from another seed found one lower by over 0.1 eV for 29 (18%), by 1.12 eV at most, and only a higher one for 25. It found one for 1 of the 2 that had none.", "In 14 random cases with no spin in the narrower cells, VASP's r²SCAN+rVV10 gave the saddles' heights over their two ends within 0.008 eV of this program's on average (1.0% of their mean size), and 0.04 eV at worst."], "search": "The learned potential PET-MAD relaxed 56 starts, and then 32 changes to the lowest. The starts brought the free molecule down onto the layer or into a hole in it, or took its poses from the clean face, so a lower form may lie behind a barrier. Some were set aside, as it broke up (9 starts); a spectator broke up (1 start); a spectator rose out of contact with the slab (1 start). Another learned potential relaxed the lowest again. DFT relaxed 4 of the proposed structures.", "reaction": "Si2H6(g) → Si2H6*", "its_energy_eV": {"covered": {"rev-vdW-DF2": -2.73, "r²SCAN+rVV10": -3.09, "optB88-vdW": -2.55, "RPBE": -1.46, "range": "1.63 eV, 66% of their mean size (0.54 eV without RPBE)", "signs": "agree"}, "clean": {"rev-vdW-DF2": -3.0, "r²SCAN+rVV10": -3.45, "optB88-vdW": -2.71, "RPBE": -2.06}}, "rise_from_the_clean_face_eV": {"rev-vdW-DF2": 0.27, "r²SCAN+rVV10": 0.36, "optB88-vdW": 0.16, "RPBE": 0.59, "range": "0.43 eV, 125% of their mean size (0.20 eV without RPBE)", "signs": "agree"}, "entrance": "PET-MAD pressed the molecule through the layer onto the slab and lifted it off in several ways, and DFT relaxed only the highest point of the lowest one or two, with the height of its centre held and springs that keep its bonds from stretching far, which can raise it. A point whose layer then moved by over 0.8 Å is passed over, so the easiest way in may be lower. It lay 5.3 Å from the slab, and at -0.16 eV against the free molecule in rev-vdW-DF2. So no clear barrier over the gas was seen, but the potential may hide one further in. The layer moved by up to 0.4 Å in that relaxation, so a point further in may lie higher.", "in_rev-vdW-DF2": {"bonded": "Si to 2 Ni (×2); H to 1 Ni (×4)", "bonded_on_the_clean_face": "Si to 2 Ni (×2); H to 1 Ni (×4)", "bonds_to_the_slab_Å": {"Si1–Ni(s)": [2.29, 2.36], "H2–Ni(s)": [1.56], "H3–Ni(s)": [1.56], "Si5–Ni(s)": [2.29, 2.36], "H6–Ni(s)": [1.56], "H8–Ni(s)": [1.56]}, "own_bonds_Å": {"Si1–H2": 1.75, "Si1–H3": 1.74, "Si1–H4": 1.5, "Si1–Si5": 2.36, "Si5–H6": 1.75, "Si5–H7": 1.49, "Si5–H8": 1.76}, "bader_charge_e": 0.1, "bader_charges_e": {"Si1": 1.45, "H2": -0.39, "H3": -0.4, "H4": -0.61, "Si5": 1.44, "H6": -0.4, "H7": -0.61, "H8": -0.37}, "work_function_eV": {"the_layer_alone": 5.45, "with_it": 5.23}, "wavenumbers_cm-1": "153 173 211 267 280 384 409 421 426 455 593 609 652 676 898 925 968 996 1611 1613 1648 1661 2130 2138", "to_the_nearest_spectators_Å": ["H3–F(l) 2.91", "Si1–F(l) 3.48", "Si5–F(l) 3.48"], "structure_Å": "Si1 0.00 0.00 1.61; H2 1.37 0.94 1.04; H3 -0.87 -1.50 1.48; H4 0.66 -0.34 2.90; Si5 -1.71 1.63 1.61; H6 -3.17 0.68 1.50; H7 -2.06 2.26 2.92; H8 -0.86 3.07 1.05; Ni(s) 1.20 0.34 -0.39; Ni(s) -0.55 -1.49 -0.05; Ni(s) -1.44 2.86 -0.38; Ni(s) -3.18 1.01 -0.03; F(l) -3.46 -2.68 2.11; F(l) 0.93 -3.14 2.76; F(l) -4.72 2.76 2.94"}, "doubts": ["Some of these results are doubtful; see the notes after them."], "notes_on_the_results": {"doubts": ["On PET-MAD 9 of 56 starts of Si2H6* broke up, so it may split where it reaches the slab, as most of those starts put it in a ready hole in the layer. Its state is only the lowest that stayed whole.", "On PET-MAD 20 of 40 starts of Si2H6* on the clean face broke up, so it may split as it lands. Its state is only the lowest that stayed whole."]}, "run_times": ["a search for a fragment's layers with the learned potential PET-MAD (120 atoms): 4,139 s on 16 vCPUs (AMD EPYC).", "anneals by molecular dynamics, and relaxations with a learned potential, and not DFT (84 atoms): 119 s on one shared H100.", "relaxations with a learned potential, and not DFT, 2 runs (84 to 92 atoms): 1 s each on one shared H100.", "rev-vdW-DF2 relaxation of a slab in our DFT code, 9 runs (84 to 92 atoms): 67 to 197 s each on 16 vCPUs (AMD EPYC, Intel Xeon).", "rev-vdW-DF2 single point on a slab in our DFT code, with a search for lower electronic states, 6 runs (84 to 92 atoms): 36 to 391 s each on 16 vCPUs (AMD EPYC).", "a search for a fragment's poses with the learned potential PET-MAD (80 atoms): 359 s on 16 vCPUs (AMD EPYC).", "a search for a fragment's poses among spectators with the learned potential PET-MAD (92 atoms): 753 s on 16 vCPUs (AMD EPYC).", "r²SCAN+rVV10 single point on a slab in our DFT code, with a search for lower electronic states, 4 runs (84 to 92 atoms): 150 to 421 s each on 16 vCPUs (AMD EPYC, Intel Xeon).", "optB88-vdW single point on a slab in our DFT code, with a search for lower electronic states, 4 runs (84 to 92 atoms): 41 to 106 s each on 16 vCPUs (AMD EPYC, Intel Xeon).", "RPBE single point on a slab in our DFT code, with a search for lower electronic states, 4 runs (84 to 92 atoms): 40 to 77 s each on 16 vCPUs (AMD EPYC, Intel Xeon).", "rev-vdW-DF2 force constants of an adsorbate by finite differences in our DFT code, 2 runs (92 atoms): 414 to 796 s each on 16 vCPUs (Intel Xeon).", "rev-vdW-DF2 relaxation with a molecule's height held in our DFT code, with the learned potential PET-MAD choosing the steps, 2 runs (92 atoms): 140 to 239 s each on 16 vCPUs (AMD EPYC, Intel Xeon)."]}